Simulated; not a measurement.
{"formula": "LaHBr2", "space_group": "P6_3/mmc", "property": "effective masses", "method": {"name": "r²SCAN+rVV10 without spin–orbit coupling or phonons, as the bare bands' conductivity masses, averaged over each edge's carriers at 300 K", "program": "The DFT code and BoltzTraP2 26.3.1"}, "notes": ["A carrier's mass is the harmonic mean over directions.", "The distance to the next band is the least at one k-point, among the states within 0.1 eV of the edge.", "The remaining notes are on the crystal's structure and ground state.", "The gap of a halide in r²SCAN+rVV10 is typically 25 to 35% too narrow, by our tests."], "caution": "Some of these results are doubtful; see the notes after them.", "values": {"electron_mass_mₑ": 4.3, "electron_masses_by_direction_mₑ": {"in the ab plane": 3.1, "along c": 17}, "electron_density_of_states_mass_mₑ": 4.7, "effective_density_of_conduction_states_at_300_K_per_cm3": 2.6e+20, "conduction_bottom_at": "Γ", "distance_to_the_next_conduction_band_eV": 0.0, "hole_mass_mₑ": 2.8, "hole_masses_by_direction_mₑ": {"in the ab plane": 3.0, "along c": 2.4}, "hole_density_of_states_mass_mₑ": 4.0, "effective_density_of_valence_states_at_300_K_per_cm3": 2e+20, "valence_top_at": "Γ", "distance_to_the_next_valence_band_eV": 0.0}, "structure": {"cell": {"a": 4.096, "c": 13.96}, "sites": [["La", "2b", 0, 0, 0.25], ["H", "2c", "1/3", "2/3", 0.25], ["Br", "4f", "1/3", "2/3", 0.6103]], "relaxed_in": "r²SCAN+rVV10", "starting_structure": "a calculated one from the Materials Project"}, "ground_state": {"method": "r²SCAN+rVV10", "program": "dft", "energy_above_hull_meV_per_atom": 0, "magnetic_order": "none"}, "notes_on_the_results": {"on_the_method": {"known_error": "We have no test on bands as narrow as its electrons', whose masses depend strongly on the functional, and whose real carriers often hop as small polarons, while in our tests the holes' masses of nine semiconductors were 13% off HSE06's."}}, "run_times": {"this_property": ["r²SCAN+rVV10 single point with band energies, 4 runs (8 atoms, 72 k-points): from 6 s (bands at 1 k-point) to 15 s (bands at 87 k-points) on 4 vCPUs (AMD EPYC), summing to 41 s.", "r²SCAN+rVV10 single point with band energies, 3 runs (8 atoms, 72 k-points): from 7 s (bands at 117 k-points) to 11 s (bands at 320 k-points) on 16 vCPUs (AMD EPYC), summing to 28 s.", "BoltzTraP2, band interpolation and Boltzmann transport (8 atoms, 12 bands, 255 irreducible k-points): 28 s on 4 vCPUs (AMD EPYC).", "Together these used 12 vCPU-minutes."]}}